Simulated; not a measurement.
{"formula": "La2Cu2Ga", "space_group": "Immm", "property": "Bader charges", "method": {"name": "r²SCAN, with Bader's analysis of the density", "program": "our DFT code", "known_error": "In our tests on over 100 crystals, our DFT code's and VASP's mean charges of an element differed by 0.01 e in the median, and by about 0.3 e at most, in perchlorates, where our DFT code's match a calculation with all the electrons."}, "notes": ["A Bader charge is not an oxidation state: in a salt it's usually smaller, and in an alloy it also counts how the atoms share the space.", "Our own script averages the atoms' charges, and gives any maximum of the density on a bond between two like atoms of a non-metal or metalloid to those atoms.", "Electrons between the atoms, as in an electride, count as an atom's unless the density has a maximum there."], "caution": "The crystal's structure or ground state is in some doubt; see the notes after the results.", "values": {"mean_charges_e": {"La": 1.19, "Cu": -0.76, "Ga": -0.85}, "mean_basin_volumes_Å3": {"La": 24.2, "Cu": 19.0, "Ga": 23.4}}, "structure": {"cell": {"a": 4.333, "b": 5.51, "c": 9.197}, "sites": [["La", "4i", 0, 0, 0.303], ["Cu", "4g", 0, 0.2586, 0], ["Ga", "2b", 0, 0.5, 0.5]], "relaxed_in": "r²SCAN", "starting_structure": "a calculated one from the Alexandria database"}, "ground_state": {"method": "r²SCAN", "program": "our DFT code", "energy_above_hull_meV_per_atom": 48, "magnetic_order": "none", "kind_of_order_is_decided_in_this_method": false}, "notes_on_the_results": {"notes": ["The remaining notes are on the crystal's structure and ground state.", "Learned potentials relaxed some other structures of this formula and put them higher, and DFT didn't calculate them, so one may still be lower.", "The magnetic order is undecided, since the lowest states are too close to rank with confidence."]}, "run_times": {"this_property": ["Our DFT code, r²SCAN single point with Bader charges (5 atoms, 864 k-points): 23 s on 4 vCPUs (AMD EPYC)."]}}